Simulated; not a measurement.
{"formula": "ZnInGaTe4", "space_group": "I-4", "property": "spin–orbit splittings at the band edges", "method": {"name": "r²SCAN with spin–orbit coupling", "program": "dft", "known_error": "In our tests on 11 semiconductors with no atom heavier than tellurium, r²SCAN's split-off energies were typically 5% under the measured ones (in Carrier and Wei, arXiv:cond-mat/0403409), while its gaps are usually too narrow, and its spin splittings have had only one test against measurement (Sakano et al., arXiv:1205.3005)."}, "notes": ["The bands, and so the gap, were made self-consistent with spin–orbit coupling, with no atom moved.", "Coordinates of k are in the reciprocal axes of the conventional cell.", "The remaining notes are on the crystal's structure and ground state.", "The gap in r²SCAN+rVV10 is typically 20 to 30% too narrow, by our tests.", "With spin–orbit coupling a gap in r²SCAN+rVV10 is usually too narrow, so it needn't be nearer the real one than the gap without."], "values": {"r²SCAN_gap_without_the_coupling_eV": 1.46, "r²SCAN_gap_with_the_coupling_eV": 1.19, "valence_top_at": "Γ", "conduction_bottom_at": "near k = (0.49, 0.5, 0.01)", "valence_split_off_energy_eV": 0.82, "valence_spin_splitting_meV": 0, "valence_spin_splitting_coefficient_α_eV_Å": 0.2, "conduction_spin_splitting_meV": 11, "conduction_spin_splitting_coefficient_α_eV_Å": 0.55}, "structure": {"cell": {"a": 6.017, "c": 12.229}, "sites": [["Zn", "2a", 0, 0, 0], ["In", "2c", 0, 0.5, 0.25], ["Ga", "2b", 0, 0, 0.5], ["Te", "8g", 0.2199, 0.2763, 0.6276]], "relaxed_in": "r²SCAN+rVV10", "starting_structure": "a calculated one, made by putting other elements into a structure from the Materials Project or the Crystallography Open Database and relaxing it with the learned potential PET-OMat"}, "ground_state": {"method": "r²SCAN+rVV10", "program": "dft", "energy_above_hull_meV_per_atom": 3, "magnetic_order": "none"}, "notes_on_the_results": {"notes": ["Without the coupling, the valence edge at Γ has three levels within 75 meV. With it, the second pair of levels there lies 47 meV lower than the first, and the third 849 meV lower. That fits one threefold level which the crystal field has split, with a split-off energy of 823 meV, though the levels' orbitals weren't examined.", "Without the coupling, the conduction edge isn't a threefold level that lies clear of the other bands, so it gets no split-off energy.", "Spins at the valence edge: the band's two branches lie within 1 meV of each other. Near Γ they part by 2αk, with a linear coefficient α of 0.20 eV Å across [0 0 1] and next to nothing along it. The two branches carry next to no spin.", "Spins at the conduction edge: the band's two branches lie 11 meV apart. The edge lies 0.012 Å⁻¹ from the zone-boundary point k = (0.5, 0.5, 0), where time reversal makes them meet, and 3.2 meV lower than the band there. Near that point they part by 2αk, with a linear coefficient α of 0.55 eV Å along [3 2 0] and 0.29 across it. The spins mix Rashba's pattern with a radial one. Their component along any one axis makes up at most 64% of their squared length, with each direction of k weighted by its splitting squared. The points that are equivalent to it, or nearly, have other axes, and over them all the share is 42%. Rashba's pattern makes up 75% of the spins' squared length, with the same weights."]}, "run_times": {"this_property": ["r²SCAN single point, 2 runs (7 atoms): 8 s (4×4×4 k-mesh) and 14 s (200 k-points) on 4 vCPUs (AMD EPYC).", "r²SCAN single point with band energies, 2 runs (7 atoms, 4×4×4 k-mesh): 15 s (bands at 37 k-points) and 20 s (bands at 62 k-points) on 4 vCPUs (AMD EPYC).", "r²SCAN+SOC single point with band energies (7 atoms, 4×4×4 k-mesh, with a search for the band edges over many further k-points): 22 s on 16 vCPUs (AMD EPYC).", "Together these used 9.7 vCPU-minutes."]}}